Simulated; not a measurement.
{"title": "Later ligand exchange, on hydroxylated α-Al₂O₃(0001), with 15.3 bridging OH per nm²: first Zr(NMe₂)₄ binds at O–H and loses NMe₂ as HNMe₂; then the grafted group loses NMe₂ as HNMe₂ to another O–H; and in this step the grafted group loses NMe₂ as HNMe₂ to another O–H", "sort": "later ligand exchange", "process": "Steps of this sort occur in a precursor's half-cycle of atomic layer deposition. These molecules and this surface are one of many combinations that were calculated for comparison, and need not be a working process.", "equation": "O–H* + (O)₂Zr(NMe₂)₂* → (O)₃Zr(NMe₂)* + HNMe₂", "notation": "A star marks what is bound to the surface. The atoms before a grafted atom count the surface's hydrogens that its ligands have taken, and it may be bonded to more. NMe₂ is dimethylamido.", "surface": "hydroxylated α-Al₂O₃(0001), with 15.3 bridging OH per nm², carrying the product of O–H* + Zr(NMe₂)₄ → O–Zr(NMe₂)₃* + HNMe₂, and then of O–H* + O–Zr(NMe₂)₃* → (O)₂Zr(NMe₂)₂* + HNMe₂. Its Zr atom is bonded to two O and one OH of the face's own", "molecules": ["Zr(NMe₂)₄, tetrakis(dimethylamido)zirconium (TDMAZ)", "HNMe₂, dimethylamine"], "series": [{"series": "on several surfaces: first Zr(NMe₂)₄ binds at X–H and loses NMe₂ as HNMe₂; then the grafted group loses NMe₂ as HNMe₂ to another X–H; and in this step the grafted group loses NMe₂ as HNMe₂ to another X–H", "what_changes": "the surface", "here": "hydroxylated α-Al₂O₃(0001), with 15.3 bridging OH per nm²"}, {"series": "on hydroxylated α-Al₂O₃(0001), with 15.3 bridging OH per nm²: first M(NMe₂)₄ binds at O–H and loses NMe₂ as HNMe₂; then the grafted group loses NMe₂ as HNMe₂ to another O–H; and in this step the grafted group loses NMe₂ as HNMe₂ to another O–H", "what_changes": "the central atom M", "here": "Zr"}, {"series": "on hydroxylated α-Al₂O₃(0001), with 15.3 bridging OH per nm²: first ZrL₄ binds at O–H and loses L as HL; then the grafted group loses L as HL to another O–H; and in this step the grafted group loses L as HL to another O–H", "what_changes": "the ligand L", "here": "NMe₂"}, {"series": "on hydroxylated α-Al₂O₃(0001), with 15.3 bridging OH per nm²: first a precursor of Zr binds at O–H and loses NMe₂ as HNMe₂; then the grafted group loses NMe₂ as HNMe₂ to another O–H; and in this step the grafted group loses NMe₂ as HNMe₂ to another O–H", "what_changes": "the rest of the precursor", "here": "Zr(NMe₂)₄"}, {"series": "on hydroxylated α-Al₂O₃(0001), with 15.3 bridging OH per nm²: Zr(NMe₂)₄ loses one NMe₂ after another, the first as it arrives from the gas", "what_changes": "the number of ligands already lost", "here": 2}], "method": {"slab": "The slab was cut from the bulk crystal, with 4 Al–O₃–Al layers, of which the lowest is held. Each outer Al was replaced by three H. Its back is bare and relaxed. The cell has r²SCAN+rVV10's own lattice constants. For this record DFT relaxed all but the 35 held atoms of the slab's 171 (Al₄₉ZrC₄H₃₁N₂O₈₄), in a periodic cell of 12.58 by 12.58 Å at 120° (1.37 nm²) that is 25 Å high. Any DFT that went into making the slab beforehand, as for its lattice constants, was done in our DFT code, another plane-wave PAW code.", "dft": "Plane-wave PAW DFT in VASP 6.6.1, with a cutoff of 500 eV, the Γ point alone, Gaussian smearing of 0.01 eV and a dipole correction. Each gas is one molecule in a box, at the same cutoff. The PAW datasets are VASP's Al, C_GW_new, H_GW, N_GW_new, O_GW_new and Zr_sv_GW, whose projectors are applied in real space on slabs. Structures were converged on r²SCAN+rVV10's own forces, to 0.03 eV/Å unless a doubt says otherwise, by our optimiser, in which a learned potential only chooses the next point. Each energy is then a single point from a fresh start, with its total moment held at a whole number. Where a closed shell on a slab had orbitals that polarise easily, or a narrow gap, a start with opposed moments was tried too, and a triplet if that won, if the gap was narrow or, in r²SCAN+rVV10, if one atom had filled and empty levels close together. A molecule with a small gap was tried at other total moments. Other methods began from r²SCAN+rVV10's moments, and on a slab kept an open shell's total. The lowest state is given, and that search can miss a lower one. The values in HSE06-D3(BJ), rev-vdW-DF2 and RPBE are such single points on r²SCAN+rVV10's structures, and not those methods' own minima or saddles. RPBE has no dispersion term, so can put a state that dispersion binds, as it does a large adsorbed molecule, far too high. The values on a finer k-mesh are single points on the same structures. Short launches in RPBE start each run, seed its spins, and print the charges of r²SCAN+rVV10's orbitals, which they then hold still. Their energies and forces, of which VASP can warn, aren't used.", "search": "Paths were searched with the potential PET-MAD (PET-MAD-S 1.6, learned from r²SCAN without spin), with D3(BJ) added. From 18 choices of reacting atoms it relaxed 212 poses with the bonds half made, tried to climb from 32 of them to saddles, and drove the bonds from 20 other starts, and found 44 paths, repeats included. The choices were of these sorts: at an OH bonded to two Al and one Zr, with that group's own hydrogen; at an OH bonded to two Al, with that group's own hydrogen; at an OH bonded to two Al and one Zr, with the proton of a neighbour, an OH bonded to two Al; at an OH bonded to two Al, with the proton of a neighbour, an OH bonded to two Al. A second learned potential made 184 further searches for saddles. 8 of the lowest paths were then tried in DFT. The record gives one that runs downhill from the gas if there is one, and otherwise the lowest, preferring those without side reactions. Each saddle has a negative curvature in DFT, and was followed down on both sides. A lower path, or another reaction altogether, may exist.", "zero_point_terms": "They are harmonic, from the vibrations of 17 atoms at and around the reacting bonds, with all the others held. Each is for r²SCAN+rVV10's own states, and needn't suit a method whose value is between others. DFT's are from central differences of 0.03 Å, which soften the turning of an X–H, so that a free H₂'s or HF's reads up to about 200i cm⁻¹. "}, "known_errors": ["This sort of step missed our check against measurements. Against 4 measured apparent activation energies, of silanes with silica's OH and of water with Al–CH₃, with zero-point terms added, r²SCAN+rVV10 was off by 0.27 eV on average (31% of their mean size), and too low in 2. On the same structures the error was 0.26 eV (30%) in HSE06-D3(BJ), 0.28 eV (33%) in rev-vdW-DF2, 0.48 eV (56%) in RPBE. Of 5 differences over 0.3 eV between those cases, r²SCAN+rVV10 had the right sign in 3, and was off by 0.45 eV (55%) on average. One reference was measured in supercritical CO₂, and one is our slope through two measured rates. No barrier of a metal precursor, or on a nitride, was checked. As a rough test of energies, one molecule's ligand exchanges in r²SCAN+rVV10 released this share of a whole cycle's measured heat, which includes the film's condensation: 72% for Al₂O₃. These checks, and any counts of repeated searches, are from calculations in our DFT code, another code. On our DFT code's structures for 81 cases, VASP's barriers and energies differed from that code's by a mean 0.016 eV in r²SCAN+rVV10 (1.4% of their mean size), by 0.009 eV or less in HSE06-D3(BJ) and RPBE (under 1%), and by 0.031 eV in rev-vdW-DF2 (3%). In the 38 quickest of 64 cases that were repeated whole, r²SCAN+rVV10's values differed by a median 0.013 eV (1%). But three of those searches ended with another path or site, and had values up to fourfold, or 1.5 eV, apart.", "In 97 random steps of this kind, searched with one potential, a second search with twice the tries found a path more than 0.1 eV lower, or one with no barrier, in 16, where barriers averaged 0.9 eV. Three slower ones hadn't ended, and neither search can find a mechanism that wasn't among its routes.", "In our DFT code, a finer k-mesh moved barriers and reaction energies by under 0.01 eV on average (under 1%), and by 0.17 eV at most.", "Energies are electronic ones, extrapolated to no smearing, with no zero-point, thermal or entropy terms and no spin–orbit coupling. They hold for this slab and coverage, and the slab's size wasn't varied for this case."], "reacting_bonds": {"site_and_mechanism": "at an OH bonded to two Al and one Zr, with that group's own hydrogen", "bonds_to_form": ["H141–N164"], "bonds_to_break": ["O122–H141"], "bonds_free_to_break_or_stay": ["Zr153–N164"]}, "outcome": "One saddle was found on the path. The path's largest rise is from the path's end to the products apart.", "values": [{"quantity": "barrier", "definition": "The energy of the saddle less that of the surface before the step. The path itself starts 0.04 eV above the latter, and no barrier between those two was calculated.", "eV": {"r²SCAN+rVV10": 0.08, "HSE06-D3(BJ)": 0.08, "rev-vdW-DF2": 0.04, "RPBE": 0.09, "r²SCAN+rVV10 on a finer k-mesh": 0.08}, "agreement": "The slab's 3 methods with dispersion span 0.04 eV.", "zero_point_term_to_add_eV": {"r²SCAN+rVV10": -0.09}}, {"quantity": "reverse barrier", "definition": "The energy of the saddle less that of the path's end.", "eV": {"r²SCAN+rVV10": 0.98, "HSE06-D3(BJ)": 0.99, "rev-vdW-DF2": 0.94, "RPBE": 0.98, "r²SCAN+rVV10 on a finer k-mesh": 0.98}, "agreement": "The slab's 3 methods with dispersion span 0.05 eV, or 5% of r²SCAN+rVV10's value.", "zero_point_term_to_add_eV": {"r²SCAN+rVV10": -0.18}}, {"quantity": "largest rise", "definition": "Each method's own largest rise from one state to a later one, between the reactants and the products, among the states that it calculated. In r²SCAN+rVV10 it's from the path's end to the products apart.", "eV": {"r²SCAN+rVV10": 1.02, "HSE06-D3(BJ)": 0.97, "rev-vdW-DF2": 0.97, "RPBE": 0.09, "r²SCAN+rVV10 on a finer k-mesh": 1.02}, "agreement": "The slab's 3 methods with dispersion span 0.05 eV, or 5% of r²SCAN+rVV10's value.", "zero_point_term_to_add_eV": {"r²SCAN+rVV10": -0.06}}, {"quantity": "reaction energy", "definition": "The energy of the products apart less that of the surface before the step. It's negative where the step releases energy. The surface after was relaxed from this path's end, and may not be in its lowest form.", "eV": {"r²SCAN+rVV10": 0.11, "HSE06-D3(BJ)": 0.06, "rev-vdW-DF2": 0.07, "RPBE": -0.85, "r²SCAN+rVV10 on a finer k-mesh": 0.11}, "agreement": "The slab's 3 methods with dispersion agree on the sign, and span 0.05 eV, or 45% of r²SCAN+rVV10's value. RPBE, without dispersion, has the opposite sign to r²SCAN+rVV10.", "zero_point_term_to_add_eV": {"r²SCAN+rVV10": 0.03}}, {"quantity": "reaction energy before anything leaves", "definition": "The energy of the path's end less that of the surface before the step.", "eV": {"r²SCAN+rVV10": -0.91, "HSE06-D3(BJ)": -0.91, "rev-vdW-DF2": -0.9, "RPBE": -0.89, "r²SCAN+rVV10 on a finer k-mesh": -0.91}, "agreement": "The slab's 3 methods with dispersion agree on the sign, and span 0.01 eV, or 1% of r²SCAN+rVV10's value. RPBE, without dispersion, has the same sign as r²SCAN+rVV10.", "zero_point_term_to_add_eV": {"r²SCAN+rVV10": 0.09}}, {"quantity": "desorption energy of what leaves", "definition": "The energy of the products apart less that of the path's end. It includes the surface's relaxation afterwards, and no barrier to it was searched for.", "eV": {"r²SCAN+rVV10": 1.02, "HSE06-D3(BJ)": 0.97, "rev-vdW-DF2": 0.97, "RPBE": 0.04, "r²SCAN+rVV10 on a finer k-mesh": 1.02}, "agreement": "The slab's 3 methods with dispersion agree on the sign, and span 0.05 eV, or 5% of r²SCAN+rVV10's value. RPBE, without dispersion, has the same sign as r²SCAN+rVV10.", "zero_point_term_to_add_eV": {"r²SCAN+rVV10": -0.06}}], "rate_constants": {"about": "log₁₀ of rates in s⁻¹ over one saddle at one site, by harmonic transition-state theory. Each takes its method's energies, and r²SCAN+rVV10's quantum vibrations of the atoms that the zero-point terms cover, with those under 50 cm⁻¹ raised to that. The spread is that of the methods with dispersion. It isn't the whole error, since tunnelling, other paths, anharmonic motion and the other atoms' entropy are left out. None is given where a barrier is too low for the theory, or from a molecule that the method binds by under 3kT. They haven't been checked against measurements, and aren't rates of growth or etching.", "tables": [{"of": "Backwards from the path's end over the saddle. The molecule can desorb instead, so this doesn't rank gases by how readily they react.", "rates": [{"celsius": 100, "log10_per_second": {"r²SCAN+rVV10": 1.9, "HSE06-D3(BJ)": 1.9, "rev-vdW-DF2": 2.5, "RPBE": null}, "spread_in_decades": 0.6}, {"celsius": 200, "log10_per_second": {"r²SCAN+rVV10": 4.3, "HSE06-D3(BJ)": 4.3, "rev-vdW-DF2": 4.7, "RPBE": null}, "spread_in_decades": 0.4}, {"celsius": 300, "log10_per_second": {"r²SCAN+rVV10": 5.9, "HSE06-D3(BJ)": 5.9, "rev-vdW-DF2": 6.2, "RPBE": null}, "spread_in_decades": 0.3}, {"celsius": 400, "log10_per_second": {"r²SCAN+rVV10": 7.0, "HSE06-D3(BJ)": 7.0, "rev-vdW-DF2": 7.3, "RPBE": null}, "spread_in_decades": 0.3}]}]}, "notes": ["A separate search over sites and conformers found no product of this equation alone that lies more than 0.05 eV below this path's.", "HSE06-D3(BJ)'s exact exchange is on VASP's coarser grid (PRECFOCK = Fast). "], "states": {"about": "All of these are r²SCAN+rVV10's, unless a key names another method. An atom's number is its place in the cell, and a bonded neighbour is any atom within about 1.3 times the sum of the covalent radii, which at a saddle can be a mere contact. Energies count from the surface before the step, with any arriving gas far away. An imaginary wavenumber is from DFT's curvature along a direction that the optimiser's model gave, so its size is roughly a lower limit. A slab's gap and edges are those of the whole thin slab at its k-points, surface states and underside included, so they aren't the material's own. Where a molecule has no bound empty level, its LUMO is a state of its box. The dipole is the whole cell's, and is positive where its positive end is on top. Bader's charges are from VASP's smooth valence density, in basins that critic2 found, and in tests lay up to 0.23 e from those of our DFT code (about 6% of Si's, and 10% of H's). ", "in_order": [{"state": "the surface before the step", "is": "a minimum", "energy_eV": 0.0, "lengths_Å": {"H141–N164": 2.23, "O122–H141": 0.97, "Zr153–N164": 2.12}, "bonded_neighbours_Å": {"O122": "H141 0.97, Al108 1.87, Al101 2.00, Zr153 2.34", "H141": "O122 0.97", "Zr153": "O114 1.94, O133 1.96, O122 2.34, N164 2.12, N155 2.13", "N164": "C163 1.44, C165 1.44, Zr153 2.12"}, "bader_charges_e": {"O122": -1.47, "H141": 0.64, "Zr153": 2.53, "N164": -1.32}, "gap_eV": {"r²SCAN+rVV10": 3.45, "HSE06-D3(BJ)": 4.03}, "band_edges_from_the_vacuum_eV": {"r²SCAN+rVV10": {"highest_filled": -4.35, "lowest_empty": -0.9}, "HSE06-D3(BJ)": {"highest_filled": -4.96, "lowest_empty": -0.93}}, "dipole_e_Å": 0.62}, {"state": "the path's start", "is": "a minimum", "energy_eV": 0.04, "lengths_Å": {"H141–N164": 1.79, "O122–H141": 1.0, "Zr153–N164": 2.18}}, {"state": "the saddle", "is": "a saddle", "energy_eV": 0.08, "lengths_Å": {"H141–N164": 1.42, "O122–H141": 1.12, "Zr153–N164": 2.26}, "angles_deg": {"O122–H141–N164": 146, "Zr153–N164–H141": 72}, "imaginary_wavenumber_per_cm": 479, "bonded_neighbours_Å": {"O122": "H141 1.12, Al108 1.82, Al101 1.95, Zr153 2.24", "H141": "O122 1.12, Zr153 2.26", "Zr153": "O114 1.92, O133 1.95, O122 2.24, N155 2.11, N164 2.26, H141 2.26", "N164": "C163 1.45, C165 1.45, Zr153 2.26"}, "bader_charges_e": {"O122": -1.5, "H141": 0.59, "Zr153": 2.52, "N164": -1.3}, "gap_eV": {"r²SCAN+rVV10": 3.78, "HSE06-D3(BJ)": 4.36}, "dipole_e_Å": 0.75}, {"state": "the path's end", "is": "a minimum", "energy_eV": -0.91, "lengths_Å": {"H141–N164": 1.02, "O122–H141": 2.29, "Zr153–N164": 2.42}, "bonded_neighbours_Å": {"O122": "Al108 1.79, Al101 1.86, Zr153 2.02", "H141": "N164 1.02", "Zr153": "O133 1.93, O114 1.96, O122 2.02, N155 2.15, N164 2.42", "N164": "H141 1.02, C163 1.46, C165 1.47, Zr153 2.42"}, "bader_charges_e": {"O122": -1.51, "H141": 0.47, "Zr153": 2.56, "N164": -1.23}, "gap_eV": {"r²SCAN+rVV10": 3.56, "HSE06-D3(BJ)": 4.07}, "dipole_e_Å": 0.93}, {"state": "the surface after the step", "is": "a minimum", "bonded_neighbours_Å": {"O122": "Al108 1.80, Al101 1.88, Zr153 1.94", "Zr153": "O133 1.94, O122 1.94, O114 1.96, N155 2.08"}, "bader_charges_e": {"O122": -1.47, "Zr153": 2.53}, "gap_eV": {"r²SCAN+rVV10": 3.86, "HSE06-D3(BJ)": 4.44}, "band_edges_from_the_vacuum_eV": {"r²SCAN+rVV10": {"highest_filled": -4.67, "lowest_empty": -0.81}, "HSE06-D3(BJ)": {"highest_filled": -5.31, "lowest_empty": -0.86}}, "dipole_e_Å": 0.6}, {"state": "the leaving gas", "is": "a molecule of C₂H₇N", "lengths_Å": {"H141–N164": 1.01}, "bonded_neighbours_Å": {"H141": "N164 1.01", "N164": "H141 1.01, C165 1.45, C163 1.45"}, "bader_charges_e": {"H141": 0.39, "N164": -1.14}, "homo_lumo_gap_eV": {"r²SCAN+rVV10": 5.13, "HSE06-D3(BJ)": 5.61}}]}, "structures": {"about": "Positions in Å of the reacting groups and the atoms that hold them, with the vacuum along +z. The slab is periodic in its plane, so two bonded atoms may be printed a cell apart. The minima and saddles are r²SCAN+rVV10's.", "the path's start": "Al101 0.92 9.86 11.36; Al108 -1.82 9.36 11.69; O114 1.64 6.69 12.63; O122 -0.29 8.90 12.60; O133 -1.37 6.19 12.68; H141 -0.21 9.29 13.52; Zr153 0.09 6.94 13.75; N155 0.40 5.41 15.18; C163 -1.26 8.83 15.96; N164 -0.08 8.59 15.16; C165 1.12 8.68 15.98; H166 -2.16 8.83 15.33; H167 -1.24 9.83 16.44; H168 -1.40 8.09 16.76; H169 2.01 8.45 15.37; H170 1.27 9.70 16.38; H171 1.10 7.99 16.84", "the saddle": "Al101 0.90 9.85 11.38; Al108 -1.81 9.36 11.70; O114 1.64 6.69 12.62; O122 -0.29 8.92 12.61; O133 -1.37 6.19 12.66; H141 -0.19 9.24 13.68; Zr153 0.08 7.00 13.69; N155 0.34 5.57 15.23; C163 -1.27 9.06 15.81; N164 -0.09 8.81 15.03; C165 1.12 9.00 15.80; H166 -2.17 9.06 15.18; H167 -1.24 10.06 16.29; H168 -1.42 8.32 16.62; H169 2.01 8.81 15.18; H170 1.21 10.03 16.18; H171 1.17 8.33 16.68", "the path's end": "Al101 0.91 9.86 11.39; Al108 -1.73 9.35 11.71; O114 1.55 6.70 12.61; O122 -0.21 8.94 12.56; O133 -1.38 6.16 12.61; H141 -1.21 9.52 14.54; Zr153 -0.07 7.20 13.58; N155 0.39 5.89 15.22; C163 -1.92 8.46 16.14; N164 -0.86 8.82 15.20; C165 0.33 9.34 15.87; H166 -2.80 8.12 15.58; H167 -2.22 9.31 16.77; H168 -1.58 7.65 16.78; H169 1.11 9.53 15.12; H170 0.14 10.26 16.42; H171 0.70 8.58 16.56"}, "run_times": ["search for the lowest product with the learned potential PET-MAD and D3(BJ), 3 runs (171 to 191 atoms): 476 to 1,106 s each on 16 vCPUs (AMD EPYC, Intel Xeon).", "first guesses at the step's saddles with the learned potential PET-MAD and D3(BJ), 3 runs (171 to 191 atoms): 1,132 to 1,469 s each on 16 vCPUs (AMD EPYC).", "relaxations with a learned potential, and not DFT, 3 runs (161 to 181 atoms): 24 to 59 s each on one shared H100.", "checks of the proposed structures with the learned potential PET-MAD and D3(BJ), 4 runs (171 to 191 atoms): 90 to 234 s each on 8 vCPUs (AMD EPYC, Intel Xeon).", "r²SCAN+rVV10 relaxation in VASP, with the learned potential PET-MAD choosing the steps, 18 runs (154 to 181 atoms): 411 to 1,797 s each on 32 vCPUs (AMD EPYC, Intel Xeon).", "r²SCAN+rVV10 single point in VASP, after a rough start in RPBE, 25 runs (154 to 181 atoms): 308 to 1,698 s each on 32 vCPUs (AMD EPYC, Intel Xeon).", "r²SCAN+rVV10 relaxation of a molecule in VASP, with the learned potential PET-MAD choosing the steps, 5 runs (10 to 37 atoms): 129 to 2,832 s each on 8 vCPUs (AMD EPYC, Intel Xeon).", "r²SCAN+rVV10 single point of a molecule in VASP, after a rough start in RPBE, 4 runs (10 to 37 atoms): 64 to 301 s each on 8 vCPUs (AMD EPYC, Intel Xeon).", "relaxations with the learned potential PET-MAD and D3(BJ), 3 runs (161 to 181 atoms): 99 to 358 s each on 16 vCPUs (AMD EPYC).", "search for the step's paths with the learned potential PET-MAD and D3(BJ) (171 atoms): 7,123 s on 16 vCPUs (AMD EPYC).", "searches for saddles and their ends with a learned potential, and not DFT, 3 runs (171 atoms): 26 to 457 s each on one shared H100.", "turning groups about their bonds, with no energies: 3 s on 4 vCPUs (AMD EPYC).", "r²SCAN+rVV10 search for saddles and their ends in VASP, with the learned potential PET-MAD choosing the steps (171 atoms): 10,794 s on 32 vCPUs (Intel Xeon).", "rev-vdW-DF2 single point of a molecule in VASP, after a rough start in RPBE (10 atoms): 66 s on 8 vCPUs (AMD EPYC).", "RPBE single point of a molecule in VASP, after a rough start in RPBE (10 atoms): 33 s on 8 vCPUs (AMD EPYC).", "HSE06-D3(BJ) single point of a molecule in VASP, after a rough start in RPBE (10 atoms): 47 s on 8 vCPUs (AMD EPYC).", "rev-vdW-DF2 single point in VASP, after a rough start in RPBE, 4 runs (161 to 171 atoms): 308 to 727 s each on 16 vCPUs (AMD EPYC).", "RPBE single point in VASP, after a rough start in RPBE, 4 runs (161 to 171 atoms): 258 to 601 s each on 16 vCPUs (AMD EPYC, Intel Xeon).", "HSE06-D3(BJ) single point in VASP, after a rough start in RPBE, 4 runs (161 to 171 atoms): 810 to 1,298 s each on 32 vCPUs (AMD EPYC, Intel Xeon).", "r²SCAN+rVV10 force constants by finite differences in VASP, 4 runs (161 to 171 atoms): 5,470 to 12,707 s each on 32 vCPUs (AMD EPYC, Intel Xeon).", "r²SCAN+rVV10 force constants by finite differences in VASP (10 atoms): 1,930 s on 8 vCPUs (AMD EPYC)."]}